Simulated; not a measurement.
{"formula": "Sr2ZnGa7", "space_group": "P-4m2", "property": "optical response and colour of a metal", "method": {"name": "r²SCAN", "program": "dft", "known_error": "In our tests on 21 metals, its reflectance near 633 nm missed the measured one by 4 percentage points in the median, but by 19 to 28 in copper, TiN and AuAl₂, and in an earlier test by 38 in VN."}, "notes": ["The spectrum is that of independent particles, without local fields or spin–orbit coupling. The free electrons' damping isn't calculated, but taken as 0.1 eV. The transitions between bands are smeared by 0.1 eV, and their lifetimes, which would smooth peaks and dips, are left out.", "A reflectance is a flat surface's at normal incidence, and the colour is that of its mirror reflection in daylight. They and ε are means over polarisations. The film is free-standing and has that mean ε, and the sunlight is AM1.5G. The sphere is far smaller than the wavelength, and a value for a range is a mean over photon energy.", "The lowest plasmon is taken as the first energy at which ε₁ rises through zero with an ε₂ under 2, or under 5 if that zero is sharp. The strongest peak of energy loss can lie far higher. Over 8 eV ε₁ often grazes zero, so the plasmon can be many eV wide, and another zero could have counted. Its energy hasn't been tested against measurement."], "values": {"unscreened_plasma_energy_of_free_electrons_eV": 4.78, "least_unscreened_plasma_energy_over_polarisations_eV": 2.58, "polarisation_of_plasmon_and_onset": "across c", "lowest_plasmon_eV": 12.9, "interband_onset_eV": null, "reflectance_percent": {"450 nm": 60, "550 nm": 58, "633 nm": 59, "650 nm": 58}, "permittivity_at_633_nm": {"ε1": 4.5, "ε2": 32}, "interband_ε2": {"0.5 eV": 45, "0.75 eV": 24, "1 eV": 18, "1.25 eV": 18, "1.5 eV": 21, "2 eV": 31, "3 eV": 21, "5 eV": 5.3}, "colour_CIELAB": {"L*": 81, "a*": 2, "b*": -2, "C*": 3}, "sunlight_absorbed_by_an_opaque_piece_percent": 39, "daylight_through_a_10_nm_film_percent": 16, "width_of_hyperbolic_range_eV": 0.02, "absorption_of_a_small_sphere_in_water_um2_per_um3": {"400 to 700 nm": 10, "700 to 1350 nm": 5.5}, "mean_interband_ε2_from_800_to_2500_nm": 23}, "structure": {"cell": {"a": 4.372, "c": 10.798}, "sites": [["Sr", "2g", 0, 0.5, 0.2483], ["Zn", "1a", 0, 0, 0], ["Ga", "1b", 0.5, 0.5, 0], ["Ga", "1c", 0.5, 0.5, 0.5], ["Ga", "1d", 0, 0, 0.5], ["Ga", "2g", 0, 0.5, 0.6347], ["Ga", "2g", 0, 0.5, 0.8685]], "relaxed_in": "r²SCAN", "starting_structure": "a calculated one from the Alexandria database"}, "ground_state": {"method": "r²SCAN", "program": "dft", "energy_above_hull_meV_per_atom": 0, "magnetic_order": "none"}, "notes_on_the_results": {"notes": ["The free electrons' plasma energy is 4.78 eV (5.6 across c and 2.6 along c). The plasmon is given for light polarised across c, where the crystal conducts best. That polarisation's ε₁ first rises through zero at 1.48 eV, but with an ε₂ of 16 that is too damped to count as a plasmon. The lowest zero that is sharp, or has little loss, is the plasmon at 12.90 eV.", "Up to 8 eV, the mean ε₂ of the transitions between bands has a local peak of 32 at 2.0 eV. For light polarised across c, the ε₂ of the transitions between bands is already over 1 at 0.3 eV, the lowest energy that is looked at, so no onset is given. A clear window, in which it stays under 1 just above the plasmon, is looked for only where the plasmon lies under 5 eV.", "Between 0.5 and 5 eV, a small sphere of it in water absorbs with its most prominent peak at 1.52 eV, where its cross-section for each volume is 7.5 μm² per μm³ and ε is 1.1 + 16i for the polarisation that absorbs most. By 5 eV that cross-section has risen further, to 78. The sphere's plasmon needs ε₁ near −3.5 and a small ε₂.", "From 0.75 eV to 1.48 eV, ε₁ is negative for one polarisation and positive for another, and that is the widest of several such stretches. But to count as hyperbolic it has to be larger in size than ε₂ in both, and no such range is 0.05 eV wide. Within that stretch it comes nearest at 1.04 eV, where ε is −22 + 21i across c and 17 + 16i along c."]}, "run_times": {"this_property": ["r²SCAN single point with independent-particle optics (10 atoms, 294 k-points, 147-point k-mesh for the optics, 132 bands, k·p interpolation between the k-points): 80 s on 4 vCPUs (AMD EPYC)."]}}